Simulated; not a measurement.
{"molecule": "MoMeCl4", "what": "How tetrachloro(methyl)molybdenum ionises, takes up an electron and breaks into ions, in the gas", "formula": "CH3Cl4Mo", "ligands": {"Me": "methyl"}, "about": "Each species is calculated as one molecule in vacuum, in its lowest form found. Molecules are chosen to fill series, and some have never been made.", "series": ["The ions of MoCl4X, in the gas", "The ions of MoMe₅₋ₙClₙ, in the gas", "The ions of MoMeClₙ, in the gas", "Ions by the loss of X from MoCl4X, in the gas", "Ions by the loss of Me from MoMeClₙ, in the gas", "Ions by the loss of Cl from MoCl4X, in the gas", "Ions by the loss of Cl from MoMeClₙ, in the gas"], "method": {"program": "PySCF 2.15.1, with density fitting. Our own code converges most of its orbitals, by direct minimisation, moves the atoms, and does some of its sums in a faster order.", "structures": "Relaxed in ωB97X-D3(BJ) and def2-TZVP (def2-SVP on C and H past 12 atoms), with core potentials beyond Kr, and with diffuse s and p functions for an anion. Differences of its forces gave the harmonic vibrations. Hirshfeld's charges and spins rest on spherical, spin-restricted Hartree–Fock atoms in their ground configurations, with fractional fillings.", "search": "A neutral's shapes, conformers and spins were searched with the learned potential OrbMol-v2, and then with DFT. Each ion was relaxed in its likely spins, first in def2-SVP, from the neutral's structure, from forms that the potential proposed and, with up to 8 atoms, from stretched and bent ones. It's the lowest form that any start reached, even if its bonds changed. Other isomers weren't searched for, and may lie lower.", "energies": "Differences of single points on those structures, with all electrons and scalar relativity (X2C), in x2c-TZVPPall with diffuse s, p and d functions (on H, x2c-TZVPall with a diffuse s). Each electronic state is the lowest found in ωB97X-D3(BJ), and the other methods start from it. Open shells are unrestricted, and so is a singlet where that was found to lower it. The main method is ωB97M-V, whose VV10 term is added after convergence, and B2GP-PLYP is a double hybrid. Each species has the spin that is lowest in ωB97M-V, unless all three other functionals put another lower. PBE0, and r²SCAN more so, tend to spread a hole or an extra electron too widely, which makes such ions too stable. An anion counts only if it holds its electron, in ωB97M-V and at its own structure, since the energy of one that doesn't depends on the basis.", "CCSD(T)": "On BHandHLYP's determinant of the same state, in x2c-QZVPPall with diffuse s to f functions (on H, x2c-TZVPPall with diffuse s and p). The empty orbitals are cut to the natural ones with fillings over about 10⁻⁴, and MP2 adds the rest. The valence is correlated, with the outer core of groups 1 to 12 and the filled d shell of groups 13 and 14. It isn't extrapolated to a complete basis.", "shared_terms": "Every method's value includes the same spin–orbit shift, from two-component X2C with Boettger's screening, in a split-valence basis, with 30% exact and 70% non-collinear Slater exchange, whose spin part is scaled where a transition metal's spin would otherwise change. In tests that scaling itself lowered a state by up to 0.14 eV (2% of an ionisation energy), and which states had it isn't recorded. The shift can also miss much of a degenerate level's lowering, which matters most in small radicals of heavy metals. Adiabatic values and thresholds are for 0 K, with the same unscaled zero-point energies. Vertical ones have none. An affinity is positive where the anion lies below the neutral.", "neutrals_whose_search_was_refined_in_PBE0-D3(BJ)_in_dft": ["MoCl4", "CH3"]}, "checks_against_measurements": ["On 24 measured vertical ionisation energies of transition metals' compounds (d⁰ and d¹⁰ halides and oxides, metallocenes and two carbonyls), ωB97M-V is off by a mean of 0.22 eV (2.3%), which passes the limit of 5% that was set beforehand, as do its trends. It had no case like this one, so this counts as unchecked.", "On 23 measured adiabatic ionisation energies of transition metals' compounds (small oxides, carbonyls, Cp compounds and three monofluorides), ωB97M-V is off by a mean of 0.22 eV (2.9%), which passes the limit of 5% that was set beforehand, as do its trends. It had no case like this one, so this counts as unchecked.", "On 36 measured adiabatic electron affinities of transition metals' compounds (mostly oxides and carbonyls, with only two halides), ωB97M-V is off by a mean of 0.20 eV (9.8%), which passes the limit of 12% that was set beforehand, as do its trends. It had no case like this one, so this counts as unchecked.", "On 14 measured vertical detachment energies (two thirds of them of metal halides' closed-shell anions), ωB97M-V is off by a mean of 0.13 eV (2.7%), but that is too few to judge. It gave no value for 1 more. Its mean signed error is -2.0%, and its largest is 0.22 eV. Its differences between related molecules are 17% off, and 5 of the 5 that are clearly not zero have the right sign. The other methods' mean errors are PBE0-D3(BJ) 11.1% on 14, r²SCAN-D4 15.0% on 14, B2GP-PLYP-D3(BJ) 5.4% on 14, CCSD(T) 1.2% on 14.", "On 16 measured thresholds of dissociative ionisation (of halomethanes, three hydrides and three carbonyls), ωB97M-V is off by a mean of 0.25 eV (2.1%), which passes the limit of 3% that was set beforehand, as do its trends. It had no case like this one, so this counts as unchecked.", "Vertical affinities and the other thresholds have no check of their own."], "check_of_the_search": "120 of these molecules, of up to 25 atoms, were drawn at random and calculated again from other starts, with twice the search. Of 63 main-group ones, 59 kept their ionisation energies and adiabatic affinity within 0.05 eV (about 0.5% of an ionisation energy), and in 1 a value changed by over 0.2 eV or only one search found the ion. Of 57 with a transition metal, 54 kept their ionisation energies and adiabatic affinity within 0.05 eV (about 0.5% of an ionisation energy), and in none a value changed by over 0.2 eV or only one search found the ion.", "check_in_a_second_code": "Psi4 1.11 repeated ωB97M-V's single points for 56 small molecules drawn at random, from its own first guess and with no search for the electronic state. Of 99 adiabatic ionisation energies and affinities, 88 agree within 0.02 eV (about 0.2% of an ionisation energy, or 1% of an affinity), and 9 differ by over 0.1 eV. In 8 of those Psi4's total energies are the higher, as they would be if it stopped in a higher state. The median difference is 0.3 meV. ", "doubts": ["Some of these results are doubtful; see the notes after them."], "ionisation": {"vertical_ionisation_energy": {"eV": {"ωB97M-V": 9.08, "PBE0-D3(BJ)": 8.84, "r²SCAN-D4": 8.52, "B2GP-PLYP-D3(BJ)": 8.56, "CCSD(T)": 8.78}, "agreement": "They agree on its sign, and span 0.56 eV (6% of ωB97M-V's).", "of_which_eV": {"spin–orbit": 0.0}}, "adiabatic_ionisation_energy": {"the_ion_is": "rearranged", "eV": {"ωB97M-V": 7.97, "PBE0-D3(BJ)": 8.02, "r²SCAN-D4": 8.22, "B2GP-PLYP-D3(BJ)": 8.2, "CCSD(T)": 8.19}, "agreement": "They agree on its sign, and span 0.25 eV (3% of ωB97M-V's).", "of_which_eV": {"zero-point": 0.05, "spin–orbit": 0.0}}, "the_ion's_relaxation_from_the_neutral's_structure_in_ωB97M-V_eV": -1.17, "the_orbital_that_is_emptied_in_ωB97M-V": {"percent_on": {"Mo 4d": 64, "Cl 3p": 32}, "rms_radius_Å": 1.7, "without_that_electron_it_is_a": "singlet"}, "notes": ["MoMeCl4⁺ has 1 stretched or broken Mo–C bond (3.36 Å) and 1 new C–Cl contact at a bonding distance (1.82 Å).", "A spectrum is unlikely to show the adiabatic value, since that form is so unlike the neutral, and a barrier may lie between them.", "In the search's def2-SVP, the lowest form with the neutral's bonds is a singlet 1.0 eV higher, which may not be a minimum."]}, "attachment": {"vertical_electron_affinity": {"eV": {"ωB97M-V": 3.38, "PBE0-D3(BJ)": 3.19, "r²SCAN-D4": 2.96, "B2GP-PLYP-D3(BJ)": 3.09, "CCSD(T)": 3.24}, "agreement": "They agree on its sign, and span 0.42 eV (12% of ωB97M-V's).", "of_which_eV": {"spin–orbit": -0.01}}, "adiabatic_electron_affinity": {"eV": {"ωB97M-V": 3.88, "PBE0-D3(BJ)": 3.63, "r²SCAN-D4": 3.46, "B2GP-PLYP-D3(BJ)": 3.55, "CCSD(T)": 3.72}, "agreement": "They agree on its sign, and span 0.42 eV (11% of ωB97M-V's).", "of_which_eV": {"zero-point": 0.04, "spin–orbit": -0.01}}, "anion's_vertical_detachment_energy": {"eV": {"ωB97M-V": 4.06, "PBE0-D3(BJ)": 3.8, "r²SCAN-D4": 3.53, "B2GP-PLYP-D3(BJ)": 3.71, "CCSD(T)": 3.88}, "agreement": "They agree on its sign, and span 0.53 eV (13% of ωB97M-V's).", "of_which_eV": {"spin–orbit": -0.02}}, "the_ion's_relaxation_from_the_neutral's_structure_in_ωB97M-V_eV": -0.46, "the_extra_electron's_orbital_in_the_relaxed_anion_in_ωB97M-V": {"percent_on": {"Mo 4d": 67, "Cl 3p": 30}, "rms_radius_Å": 1.7, "without_that_electron_it_is_a": "doublet"}}, "breaking": {"a_threshold_is": "The least energy that an electron has to bring, for two parts at rest in their lowest forms. An ion can appear later than that, since no barrier or rate of breaking is calculated, and attachment happens only at the molecule's resonances, which aren't calculated either. A negative threshold means that the step gives out energy. To break a bond into neutrals or an ion pair, an electron usually has to excite the molecule first, which can take several eV more than the energy given. Only the breaks that are listed were calculated, and another, such as one within a ligand or the loss of H2 or HX, may need less.", "breaks": [{"parts": [{"species": "MoCl4", "name": "molybdenum tetrachloride", "spins": {"MoCl4": "triplet", "MoCl4⁺": "doublet", "MoCl4⁻": "quartet"}, "in_ωB97M-V_eV": {"adiabatic ionisation energy": 8.97, "adiabatic electron affinity": 2.92}}, {"species": "CH3", "name": "methyl radical", "spins": {"CH3": "doublet", "CH3⁺": "singlet", "CH3⁻": "singlet"}, "in_ωB97M-V_eV": {"adiabatic ionisation energy": 9.74, "adiabatic electron affinity": 0.05}}], "thresholds": [{"bond dissociation energy at 0 K": "MoMeCl4 → MoCl4 + CH3", "eV": {"ωB97M-V": 0.92, "PBE0-D3(BJ)": 0.96, "r²SCAN-D4": 0.95, "B2GP-PLYP-D3(BJ)": 1.08, "CCSD(T)": 1.05}, "agreement": "They agree on its sign, and span 0.16 eV (17% of ωB97M-V's).", "of_which_eV": {"zero-point": -0.19, "spin–orbit": 0.0}}, {"dissociative ionisation": "e⁻ + MoMeCl4 → MoCl4⁺ + CH3 + 2 e⁻", "eV": {"ωB97M-V": 9.89, "PBE0-D3(BJ)": 9.76, "r²SCAN-D4": 9.57, "B2GP-PLYP-D3(BJ)": 9.68, "CCSD(T)": 9.84}, "agreement": "They agree on its sign, and span 0.32 eV (3% of ωB97M-V's).", "of_which_eV": {"zero-point": -0.17, "spin–orbit": 0.0}, "dissociation_energy_of_MoMeCl4⁺_into_these_in_ωB97M-V_eV": 1.92}, {"dissociative ionisation": "e⁻ + MoMeCl4 → MoCl4 + CH3⁺ + 2 e⁻", "eV": {"ωB97M-V": 10.65, "PBE0-D3(BJ)": 10.95, "r²SCAN-D4": 11.11, "B2GP-PLYP-D3(BJ)": 10.85, "CCSD(T)": 10.86}, "agreement": "They agree on its sign, and span 0.46 eV (4% of ωB97M-V's).", "of_which_eV": {"zero-point": -0.15, "spin–orbit": 0.0}, "dissociation_energy_of_MoMeCl4⁺_into_these_in_ωB97M-V_eV": 2.68}, {"dissociative attachment": "e⁻ + MoMeCl4 → MoCl4⁻ + CH3", "eV": {"ωB97M-V": -2.01, "PBE0-D3(BJ)": -1.73, "r²SCAN-D4": -1.55, "B2GP-PLYP-D3(BJ)": -1.59, "CCSD(T)": -1.78}, "agreement": "They agree on its sign, and span 0.46 eV (23% of ωB97M-V's).", "of_which_eV": {"zero-point": -0.22, "spin–orbit": 0.0}, "dissociation_energy_of_MoMeCl4⁻_into_these_in_ωB97M-V_eV": 1.87}, {"dissociative attachment": "e⁻ + MoMeCl4 → MoCl4 + CH3⁻", "eV": {"ωB97M-V": 0.86, "PBE0-D3(BJ)": 1.03, "r²SCAN-D4": 1.08, "B2GP-PLYP-D3(BJ)": 1.12, "CCSD(T)": 1.0}, "agreement": "They agree on its sign, and span 0.26 eV (30% of ωB97M-V's).", "of_which_eV": {"zero-point": -0.22, "spin–orbit": 0.0}, "dissociation_energy_of_MoMeCl4⁻_into_these_in_ωB97M-V_eV": 4.74}, {"ion pair": "e⁻ + MoMeCl4 → MoCl4⁻ + CH3⁺ + e⁻", "eV": {"ωB97M-V": 7.73, "PBE0-D3(BJ)": 8.26, "r²SCAN-D4": 8.6, "B2GP-PLYP-D3(BJ)": 8.19, "CCSD(T)": 8.02}, "agreement": "They agree on its sign, and span 0.87 eV (11% of ωB97M-V's).", "of_which_eV": {"zero-point": -0.18, "spin–orbit": 0.0}}]}, {"parts": [{"species": "MoMeCl3", "name": "trichloro(methyl)molybdenum", "spins": {"MoMeCl3": "triplet", "MoMeCl3⁺": "doublet", "MoMeCl3⁻": "quartet"}, "in_ωB97M-V_eV": {"adiabatic ionisation energy": 8.54, "adiabatic electron affinity": 2.44}}, {"species": "Cl", "name": "chlorine atom", "spins": {"Cl": "doublet", "Cl⁺": "triplet", "Cl⁻": "singlet"}, "in_ωB97M-V_eV": {"adiabatic ionisation energy": 12.99, "adiabatic electron affinity": 3.59}}], "thresholds": [{"bond dissociation energy at 0 K": "MoMeCl4 → MoMeCl3 + Cl", "eV": {"ωB97M-V": 2.0, "PBE0-D3(BJ)": 2.12, "r²SCAN-D4": 2.31, "B2GP-PLYP-D3(BJ)": 2.24, "CCSD(T)": 2.14}, "agreement": "They agree on its sign, and span 0.31 eV (16% of ωB97M-V's).", "of_which_eV": {"zero-point": -0.07, "spin–orbit": -0.03}}, {"dissociative ionisation": "e⁻ + MoMeCl4 → MoMeCl3⁺ + Cl + 2 e⁻", "eV": {"ωB97M-V": 10.53, "PBE0-D3(BJ)": 10.52, "r²SCAN-D4": 10.55, "B2GP-PLYP-D3(BJ)": 10.52, "CCSD(T)": 10.57}, "agreement": "They agree on its sign, and span 0.05 eV (0% of ωB97M-V's).", "of_which_eV": {"zero-point": -0.07, "spin–orbit": -0.03}, "dissociation_energy_of_MoMeCl4⁺_into_these_in_ωB97M-V_eV": 2.57}, {"dissociative ionisation": "e⁻ + MoMeCl4 → MoMeCl3 + Cl⁺ + 2 e⁻", "eV": {"ωB97M-V": 14.98, "PBE0-D3(BJ)": 15.09, "r²SCAN-D4": 15.34, "B2GP-PLYP-D3(BJ)": 15.12, "CCSD(T)": 15.04}, "agreement": "They agree on its sign, and span 0.36 eV (2% of ωB97M-V's).", "of_which_eV": {"zero-point": -0.07, "spin–orbit": -0.01}, "dissociation_energy_of_MoMeCl4⁺_into_these_in_ωB97M-V_eV": 7.02}, {"dissociative attachment": "e⁻ + MoMeCl4 → MoMeCl3⁻ + Cl", "eV": {"ωB97M-V": -0.44, "PBE0-D3(BJ)": -0.13, "r²SCAN-D4": 0.19, "B2GP-PLYP-D3(BJ)": 0.0, "CCSD(T)": -0.24}, "agreement": "They disagree on its sign, and span 0.63 eV (143% of ωB97M-V's).", "of_which_eV": {"zero-point": -0.11, "spin–orbit": -0.03}, "dissociation_energy_of_MoMeCl4⁻_into_these_in_ωB97M-V_eV": 3.44}, {"dissociative attachment": "e⁻ + MoMeCl4 → MoMeCl3 + Cl⁻", "eV": {"ωB97M-V": -1.59, "PBE0-D3(BJ)": -1.4, "r²SCAN-D4": -1.26, "B2GP-PLYP-D3(BJ)": -1.27, "CCSD(T)": -1.38}, "agreement": "They agree on its sign, and span 0.33 eV (21% of ωB97M-V's).", "of_which_eV": {"zero-point": -0.07, "spin–orbit": 0.01}, "dissociation_energy_of_MoMeCl4⁻_into_these_in_ωB97M-V_eV": 2.29}, {"ion pair": "e⁻ + MoMeCl4 → MoMeCl3⁺ + Cl⁻ + e⁻", "eV": {"ωB97M-V": 6.95, "PBE0-D3(BJ)": 7.0, "r²SCAN-D4": 6.98, "B2GP-PLYP-D3(BJ)": 7.01, "CCSD(T)": 7.05}, "agreement": "They agree on its sign, and span 0.10 eV (1% of ωB97M-V's).", "of_which_eV": {"zero-point": -0.07, "spin–orbit": 0.01}}]}], "notes": ["In ωB97M-V the lowest dissociative ionisation here is e⁻ + MoMeCl4 → MoCl4⁺ + CH3 + 2 e⁻, at 9.89 eV. It's the lowest in the other methods too.", "In ωB97M-V the lowest dissociative attachment here is e⁻ + MoMeCl4 → MoCl4⁻ + CH3, at -2.01 eV. It's the lowest in the other methods too."]}, "structures": [{"species": "MoMeCl4", "spin": "doublet", "⟨S²⟩_in_ωB97M-V": 0.76, "starts_relaxed": {"by the learned potential": 16, "by DFT": 2}, "in_ωB97X-D3(BJ)": {"parts": [{"part": "Mo", "count": 1, "Hirshfeld_charge_e": 0.66, "Hirshfeld_spin": 0.81}, {"part": "Me", "count": 1, "distances_Å": {"Mo–C": 2.09}, "Hirshfeld_charge_e": -0.06, "Hirshfeld_spin": -0.01}, {"part": "Cl", "count": 2, "distances_Å": {"Mo–Cl": 2.281}, "Hirshfeld_charge_e": -0.18, "Hirshfeld_spin": 0.07}, {"part": "Cl", "count": 1, "distances_Å": {"Mo–Cl": 2.237}, "Hirshfeld_charge_e": -0.15, "Hirshfeld_spin": 0.06}, {"part": "Cl", "count": 1, "distances_Å": {"Mo–Cl": 2.199}, "Hirshfeld_charge_e": -0.09, "Hirshfeld_spin": -0.01}], "angles_degrees": {"C–Mo–Cl": [83, 84, 116, 123], "Cl–Mo–Cl": [89, 98, 121, 163]}, "zero_point_energy_eV": 1.142, "atoms_Å": "Mo 0.000 0.000 0.000; C -0.047 0.273 -2.071; H 0.701 0.971 -2.431; H -0.057 -0.661 -2.625; H -1.048 0.732 -2.121; Cl -1.017 -1.979 -0.502; Cl 1.619 -1.142 1.038; Cl 1.372 1.821 -0.032; Cl -1.653 0.897 1.139"}}, {"species": "MoMeCl4⁺", "spin": "triplet", "⟨S²⟩_in_ωB97M-V": 2.01, "spins_relaxed": ["singlet", "triplet"], "starts_relaxed": {"by the learned potential": 24, "by DFT": 4}, "in_ωB97X-D3(BJ)": {"parts": [{"part": "Mo", "count": 1, "Hirshfeld_charge_e": 0.69, "Hirshfeld_spin": 1.54}, {"part": "Me", "count": 1, "distances_Å": {"Mo–C": 3.359}, "Hirshfeld_charge_e": 0.27, "Hirshfeld_spin": 0.02}, {"part": "Cl", "count": 1, "distances_Å": {"Mo–Cl": 2.371}, "Hirshfeld_charge_e": 0.17, "Hirshfeld_spin": 0.06}, {"part": "Cl", "count": 3, "distances_Å": {"Mo–Cl": 2.188}, "Hirshfeld_charge_e": -0.04, "Hirshfeld_spin": 0.14}], "angles_degrees": {"C–Mo–Cl": [31, 83, 84, 128], "Cl–Mo–Cl": [97, 100, 101, 116, 118]}, "zero_point_energy_eV": 1.192, "atoms_Å": "Mo 0.000 0.000 0.000; C -0.737 -0.317 -3.262; H 0.048 0.422 -3.392; H -0.825 -0.982 -4.118; H -1.692 0.115 -2.977; Cl -0.218 -1.406 -1.897; Cl 0.635 -1.556 1.401; Cl 1.504 1.415 -0.735; Cl -2.046 0.768 0.165"}}, {"species": "MoMeCl4⁻", "spin": "triplet", "⟨S²⟩_in_ωB97M-V": 2.02, "spins_relaxed": ["singlet", "triplet"], "electronic_energies_of_other_low_spins_over_this_one_eV": {"singlet": {"ωB97M-V": 0.36, "PBE0-D3(BJ)": 0.37, "r²SCAN-D4": 0.39, "B2GP-PLYP-D3(BJ)": 0.38, "note": "This is a mixture of spins (⟨S²⟩ is 1.00 in ωB97M-V), so the pure singlet's gap may differ much. It's probably about twice as large."}}, "starts_relaxed": {"by the learned potential": 40, "by DFT": 4}, "in_ωB97X-D3(BJ)": {"parts": [{"part": "Mo", "count": 1, "Hirshfeld_charge_e": 0.52, "Hirshfeld_spin": 1.67}, {"part": "Me", "count": 1, "distances_Å": {"Mo–C": 2.08}, "Hirshfeld_charge_e": -0.18, "Hirshfeld_spin": 0.01}, {"part": "Cl", "count": 2, "distances_Å": {"Mo–Cl": 2.393}, "Hirshfeld_charge_e": -0.39, "Hirshfeld_spin": 0.11}, {"part": "Cl", "count": 2, "distances_Å": {"Mo–Cl": 2.282}, "Hirshfeld_charge_e": -0.28, "Hirshfeld_spin": 0.05}], "angles_degrees": {"C–Mo–Cl": [88, 115, 117], "Cl–Mo–Cl": [91, 128, 176]}, "zero_point_energy_eV": 1.102, "atoms_Å": "Mo 0.000 0.000 0.000; C -0.048 0.290 -2.059; H 0.781 0.906 -2.404; H -0.134 -0.653 -2.598; H -0.986 0.852 -2.171; Cl -1.253 -2.009 -0.345; Cl 1.760 -1.184 0.840; Cl 1.231 2.045 0.164; Cl -1.741 0.926 1.164"}}], "notes_on_the_results": {"doubts": ["CCSD(T) is unsure, since its triples move it by 0.75 eV for e⁻ + MoMeCl4 → MoMeCl3⁻ + Cl (and over 0.6 eV for 2 more thresholds)."]}, "run_times": ["search over shapes, conformers and spins, with the learned potential OrbMol-v2, 2 runs (8 to 9 atoms): 19 to 23 s each on 4 vCPUs (AMD EPYC).", "ωB97X-D3(BJ) relaxations of a neutral species, with its vibrations, and its single points in four functionals and with spin–orbit coupling, and its ions at that structure, its Hartree–Fock orbitals and its dipole in small fields, in PySCF, 3 runs (5 to 9 atoms): 1,168 to 2,269 s each on 8 vCPUs (AMD EPYC).", "CCSD(T) in a quadruple-zeta basis, in PySCF, 6 runs (9 atoms): 491 to 6,777 s each on 32 vCPUs (AMD EPYC, Intel Xeon).", "search over the ions' shapes, conformers and spins, with the learned potential OrbMol-v2, 4 runs (4 to 9 atoms): 22 to 35 s each on 4 vCPUs (AMD EPYC, Intel Xeon).", "ωB97X-D3(BJ) relaxations of a cation, with its vibrations, and its single points in four functionals and with spin–orbit coupling, in PySCF, 3 runs (5 to 9 atoms): 556 to 1,154 s each on 8 vCPUs (AMD EPYC).", "ωB97X-D3(BJ) relaxations of an anion, with its vibrations, and its single points in four functionals and with spin–orbit coupling, in PySCF, 3 runs (5 to 9 atoms): 1,162 to 2,587 s each on 8 vCPUs (AMD EPYC).", "CCSD(T) in a quadruple-zeta basis, in PySCF, 12 runs (5 to 8 atoms): 1,233 to 4,319 s each on 16 vCPUs (AMD EPYC, Intel Xeon).", "ωB97X-D3(BJ) relaxations of a neutral species, with its vibrations, and its single points in four functionals and with spin–orbit coupling, and its ions at that structure, its Hartree–Fock orbitals and its dipole in small fields, in PySCF, 2 runs (1 to 4 atoms): 20 to 35 s each on 4 vCPUs (AMD EPYC).", "CCSD(T) in a quadruple-zeta basis, in PySCF, 6 runs (1 to 4 atoms): 6 to 14 s each on 4 vCPUs (AMD EPYC).", "ωB97X-D3(BJ) relaxations of a cation, with its vibrations, and its single points in four functionals and with spin–orbit coupling, in PySCF, 2 runs (1 to 4 atoms): 14 to 17 s each on 4 vCPUs (AMD EPYC).", "ωB97X-D3(BJ) relaxations of an anion, with its vibrations, and its single points in four functionals and with spin–orbit coupling, in PySCF, 2 runs (1 to 4 atoms): 13 to 29 s each on 4 vCPUs (AMD EPYC)."]}